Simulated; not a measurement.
{"formula": "HfTi2Ni4Sb4", "space_group": "I-42m", "property": "band gap", "method": {"name": "HSE06, without phonons or spin–orbit coupling, but for the values that name the coupling", "program": "dft", "known_error": "In our tests on eight compounds of Cr, Fe, Co or Ni without moments, HSE06's gap was always wider than the measured one, by 0.5 to 2.3 eV, about as much as it lay above plain r²SCAN's."}, "notes": ["HSE06's band edges were sought on its k-mesh, at points where the ground state's bands lie at or near their edges, and where its own levels pointed to a narrower gap. So a place that symmetry doesn't fix is usually taken from those bands, and is only rough.", "The change that spin–orbit coupling makes to the gap is from HSE06 made self-consistent with it.", "Coordinates of k are in the reciprocal axes of the conventional cell."], "values": {"band_gap_eV": 0.9, "gap_type": "indirect", "valence_top_at": "Γ", "conduction_bottom_at": "zone-boundary point k = (0, 0, 1)", "least_direct_gap_eV": 1.41, "least_direct_gap_at": "near k = (0.33, 0, 0.89)", "band_gap_with_spin_orbit_eV": 0.87, "least_direct_gap_with_spin_orbit_eV": 1.39}, "structure": {"cell": {"a": 5.94, "c": 11.722}, "sites": [["Hf", "2a", 0, 0, 0], ["Ti", "4d", 0, 0.5, 0.25], ["Ni", "8i", 0.2403, 0.2403, 0.1323], ["Sb", "4c", 0, 0.5, 0], ["Sb", "4e", 0, 0, 0.263]], "relaxed_in": "r²SCAN", "starting_structure": "a calculated one from the Open Quantum Materials Database"}, "ground_state": {"method": "r²SCAN", "program": "dft", "energy_above_hull_meV_per_atom": 6, "band_gap_eV": 0.8, "band_gap_with_spin_orbit_eV": 0.77, "magnetic_order": "none"}, "run_times": {"this_property": ["HSE06 single point with band energies, 2 runs (11 atoms): 23 s (16 k-points, bands at 1 k-point) and 75 s (75 k-points, bands at 8 k-points) on 16 vCPUs (AMD EPYC).", "HSE06+SOC single point with band energies (11 atoms, 16 k-points, bands at 1 k-point): 3.2 min on 16 vCPUs (AMD EPYC).", "Together these used 78 vCPU-minutes."]}}